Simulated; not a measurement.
{"formula": "Gd2AlSiI2", "space_group": "P3m1", "property": "electric field gradients and quadrupole couplings", "method": {"name": "r²SCAN+rVV10", "program": "dft", "known_error": "In our tests on 74 crystals, none a known magnet or with a U, 83 quadrupole couplings lay typically 10% from the measured ones, but small ones can be far off, and in four salts with nearly degenerate d orbitals Fe's Mössbauer splittings were mostly 1.6 to 3 times too large."}, "notes": ["The gradients are for atoms at rest. Vzz is the tensor's principal value of largest size. A coupling is the size of eQVzz/h, for the isotope's tabulated quadrupole moment Q (Stone, IAEA, INDC(NDS)-0833, 2021). A site's number counts its element's sites in the structure's order.", "Spin–orbit coupling is left out, which can move the gradients at and beside Gd and I. In our tests it moved some heavy elements' by next to nothing, and Bi's in Bi₂Se₃ by over half.", "The gradient at Gd1 and Gd2 is less sure than the known error says: in our tests on three metals, Gd's was 0.4 to 1.6 times the measured one.", "The gradients are those of the magnetic state, whose order, uneven filling of the orbitals or slight distortion can give a site a gradient or an asymmetry that the structure's symmetry forbids. Where it makes a site's atoms differ, the largest is given. An NQR line leaves out the hyperfine field of that order, which would split it.", "The remaining notes are on the crystal's structure and ground state.", "Without a U, r²SCAN+rVV10 can turn an insulating oxide or halide with moments into a metal."], "caution": "The crystal's structure or ground state is in some doubt; see the notes after the results.", "structure": {"cell": {"a": 4.152, "c": 11.549}, "sites": [["Gd", "1a", 0, 0, 0], ["Gd", "1a", 0, 0, 0.3498], ["Al", "1b", "1/3", "2/3", 0.1617], ["Si", "1c", "2/3", "1/3", 0.1901], ["I", "1b", "1/3", "2/3", 0.5264], ["I", "1c", "2/3", "1/3", 0.8237]], "relaxed_in": "r²SCAN+rVV10", "starting_structure": "a calculated one from the Open Quantum Materials Database"}, "values": {"sites": {"Gd1": {"Vzz_1e21_V_per_m2": -0.18, "asymmetry": 0.54, "isotope": "155Gd", "quadrupole_coupling_size_MHz": 5.63, "highest_NQR_line_MHz": 2.95}, "Gd2": {"Vzz_1e21_V_per_m2": -2.95, "asymmetry": 0.18, "isotope": "155Gd", "quadrupole_coupling_size_MHz": 90.6, "highest_NQR_line_MHz": 45.5}, "Al": {"Vzz_1e21_V_per_m2": -1.42, "asymmetry": 0.04, "isotope": "27Al", "quadrupole_coupling_size_MHz": 5.04, "highest_NQR_line_MHz": 1.51}, "Si": {"Vzz_1e21_V_per_m2": -0.78, "asymmetry": 0.03}, "I1": {"Vzz_1e21_V_per_m2": 3.08, "asymmetry": 0.0, "Vzz_axis": "along c", "isotope": "127I", "quadrupole_coupling_size_MHz": 51.3, "highest_NQR_line_MHz": 15.4}, "I2": {"Vzz_1e21_V_per_m2": 2.02, "asymmetry": 0.1, "Vzz_axis": "along c", "isotope": "127I", "quadrupole_coupling_size_MHz": 33.6, "highest_NQR_line_MHz": 10.1}}}, "ground_state": {"method": "r²SCAN+rVV10", "program": "dft", "energy_above_hull_meV_per_atom": 0, "magnetic_order": "antiferromagnetic"}, "notes_on_the_results": {"notes": ["By Löwdin's projections, I1's p orbital along the axis of Vzz holds 1.74 electrons, and the two across it 1.74 each on average; I2's p orbital along the axis of Vzz holds 1.74 electrons, and the two across it 1.74 each on average. These counts move charge from anions to cations, so they compare only between sites with like neighbours, and to about 0.03 electron. In our tests an imbalance of under 0.2 electron followed the gradient poorly.", "At Gd1, Gd2, Al and Si, a coarser mesh of k-points may change the gradient by up to a quarter, or by 0.04 × 10²¹ V/m² where it is small.", "The remaining notes are on the crystal's structure and ground state.", "r²SCAN+rVV10 can choose the wrong magnetic order in a metal."]}, "run_times": {"this_property": ["r²SCAN+rVV10 single point with electric field gradients, 2 runs (12 atoms, spin-polarised): 55 s (270 k-points) and 93 s (528 k-points) on 16 vCPUs (AMD EPYC).", "r²SCAN+rVV10 single point (12 atoms, 288 k-points, spin-polarised): 73 s on 16 vCPUs (AMD EPYC).", "Together these used 59 vCPU-minutes."]}}